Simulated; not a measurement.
{"formula": "La8SiP3Cl4", "space_group": "R-3m", "property": "plasma frequency and Fermi velocity", "method": {"name": "r²SCAN+rVV10", "program": "The DFT code and BoltzTraP2 26.3.1", "known_error": "In our tests on 28 metals, its plasma frequencies missed the measured ones by 13% in the median and were mostly too high, most of all in the magnets Fe and FeSn, at 1.7 and 2.6 times the measured."}, "notes": ["BoltzTraP2 interpolated the bands from 1024 irreducible k-points. The sums over the Fermi surface are at 300 K, without spin–orbit coupling. The plasma frequency is Drude's, unscreened. All electrons are taken to have one mean free path λ, which isn't calculated. Correlations that make electrons heavier are left out."], "values": {"plasma_frequency_eV": 3.41, "rms_fermi_velocity_1e5_m_per_s": 5.0, "resistivity_times_mean_free_path_1e-16_ohm_m2": 22.6, "lowest_plasma_frequency_eV": 2.71, "highest_plasma_frequency_eV": 3.72, "resistivity_times_mean_free_path_along_best_axis_1e-16_ohm_m2": 19.4, "resistivity_times_mean_free_path_along_worst_axis_1e-16_ohm_m2": 33.3}, "structure": {"cell": {"a": 8.492, "c": 20.785}, "sites": [["La", "6c", 0, 0, 0.2585], ["La", "18h", 0.1651, 0.8349, 0.5906], ["Si", "3a", 0, 0, 0], ["P", "9e", 0.5, 0, 0], ["Cl", "3b", 0, 0, 0.5], ["Cl", "9d", 0.5, 0, 0.5]], "relaxed_in": "r²SCAN+rVV10", "starting_structure": "a calculated one from the Alexandria database"}, "ground_state": {"method": "r²SCAN+rVV10", "program": "dft", "energy_above_hull_meV_per_atom": 0, "magnetic_order": "none"}, "notes_on_the_results": {"notes": ["The plasma frequency is 3.72 eV in the ab plane and 2.71 along c, with a root mean square of 3.41. On their own k-mesh, these sums have 0.48 states per eV and atom at the Fermi level.", "The resistivity times λ is 19.4 × 10⁻¹⁶ Ω m² in the ab plane and 33.3 along c, with a harmonic mean of 22.6."]}, "run_times": {"this_property": ["r²SCAN+rVV10 single point with band energies, 9 runs (16 atoms, 5×5×5 k-mesh): from 18 s (bands at 32 k-points) to 95 s (bands at 1,024 k-points) on 16 vCPUs (Intel Xeon), summing to 8.4 min.", "BoltzTraP2, band interpolation and Boltzmann transport, 5 runs (16 atoms, 8 bands): from 3 s (32 irreducible k-points) to 12 s (1,024 irreducible k-points) on 4 vCPUs (AMD EPYC), summing to 29 s.", "Together these used 2.3 vCPU-hours."]}}